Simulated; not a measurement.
{"formula": "AgRuO4F", "space_group": "C2/m", "property": "elastic stiffness", "method": {"name": "r²SCAN, from the stresses under small strains with the atoms relaxed, at 0 K", "program": "dft", "known_error": "In our tests of r²SCAN on semiconductors and insulators without moments, the bulk modulus was typically 6% from the measured one (167 crystals), and the shear modulus 4%, mostly too high (57). The strained cells have tetrahedra with Blöchl's correction."}, "notes": ["The remaining notes are on the crystal's structure and ground state.", "r²SCAN puts Cu's and Ag's filled d levels too high, so such a compound's gap is typically 0.8 to 1.5 eV too narrow, and can close."], "caution": "Some of these results are doubtful; see the notes after them.", "structure": {"cell": {"a": 9.02, "b": 7.523, "c": 7.861, "beta": 117.78}, "sites": [["Ag", "4i", 0.2004, 0, 0.1666], ["Ru", "4i", 0.3632, 0, 0.7157], ["O", "4i", 0.3469, 0, 0.4899], ["O", "4i", 0.4252, 0, 0.1251], ["O", "8j", 0.2274, 0.3124, 0.2575], ["F", "4i", 0.0473, 0, 0.8528]], "relaxed_in": "r²SCAN", "starting_structure": "a calculated one from the Alexandria database"}, "values": {"bulk_modulus_GPa": null, "shear_modulus_GPa": null, "young_modulus_GPa": null, "poisson_ratio": null, "elastically_stable": null, "elastic_constants_GPa": null, "density_g_per_cm3": 4.11}, "ground_state": {"method": "r²SCAN", "program": "dft", "energy_above_hull_meV_per_atom": 90, "magnetic_order": "none"}, "notes_on_the_results": {"notes": ["A strain of about 1% moves atoms by up to 0.68 Å, too far for the stresses to be taken as linear in it, so there are no reliable elastic constants. The crystal is very soft along that motion, or unstable. Atoms of the site F move furthest, one of them roughly along b, under the strain ε₅ = +1.5%, ε₆ = −1.5% (x along a and y in the plane of a and b).", "A linear fit to the stresses all the same gives, in GPa, C₁₁ = 46.7, C₁₂ = 6.2, C₁₃ = 16.3, C₂₂ = 16.8, C₂₃ = 12.7, C₃₃ = 34.7, C₄₄ = −52.5, C₅₅ = 6.5, C₆₆ = 2.2, C₁₅ = −0.7, C₂₅ = 2.6, C₃₅ = 2.3, C₄₆ = 28.2 (atoms relaxed under strains of about 1%, x along a and y in the plane of a and b). By those the crystal would be mechanically unstable, but such a fit can't show that it is. These numbers may be far off, and don't count as results."]}, "run_times": {"this_property": ["r²SCAN relaxation in a fixed cell for the elastic constants, 8 runs (14 atoms, 1,296 k-points): from 30 s (6 steps) to 1.8 min (14 steps) on 16 vCPUs, summing to 7.8 min."]}}